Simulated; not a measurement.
{"formula": "BaSnF6", "space_group": "Fm-3m", "property": "infrared spectrum", "method": {"name": "r²SCAN, from the harmonic vibrations at Γ and the Born charges", "program": "dft", "known_error": "In our tests of r²SCAN on 200 measured infrared and Raman lines of 41 crystals, half of the frequencies were within 1.6% and nine in ten within 7%, soft ones worst, but no intensity was compared with a measurement."}, "notes": ["By symmetry, the optical modes are A1g + Eg + T2g, seen in Raman spectra alone; 3T1u, seen in infrared spectra alone; and T1g + T2u, seen in neither.", "Only a few kinds of bond are examined in naming a mode's motion, so it may also stretch others.", "The lines are at their harmonic, transverse frequencies, and a negative one is imaginary. Stability away from Γ wasn't calculated. Intensities are areas, averaged over directions and for a mole of the formula as it's written. A relative one has the largest as 100, and is null where symmetry forbids the line. Only the main shares of the kinetic energy are given.", "The values leave out spin–orbit coupling.", "The remaining notes are on the crystal's structure and ground state.", "The gap of a halide in r²SCAN is typically 25 to 35% too narrow, by our tests."], "caution": "Some of these results are doubtful; see the notes after them.", "structure": {"cell": {"a": 9.119}, "sites": [["Ba", "4a", 0, 0, 0], ["Sn", "4b", 0.5, 0.5, 0.5], ["F", "24e", 0.2837, 0, 0]], "relaxed_in": "r²SCAN", "starting_structure": "a calculated one from the Alexandria database"}, "values": {"infrared_active_lines": 3, "strongest_line_cm-1": 546, "its_intensity_km_per_mol": 1322, "total_intensity_km_per_mol": 1802, "highest_polar_longitudinal_frequency_cm-1": 607, "lines": [{"frequency_cm-1": -8, "symmetry": "T1g", "relative_intensity": null, "raman_active": false, "kinetic_energy": "F 100%", "motion": "turns SnF₆ groups"}, {"frequency_cm-1": 119, "symmetry": "T1u", "relative_intensity": 25, "raman_active": false, "kinetic_energy": "Ba 58%, F 35%"}, {"frequency_cm-1": 134, "symmetry": "T2u", "relative_intensity": null, "raman_active": false, "kinetic_energy": "F 100%", "motion": "bends SnF₆ groups"}, {"frequency_cm-1": 226, "symmetry": "T2g", "relative_intensity": null, "raman_active": true, "kinetic_energy": "F 100%", "motion": "bends SnF₆ groups"}, {"frequency_cm-1": 236, "symmetry": "T1u", "relative_intensity": 11, "raman_active": false, "kinetic_energy": "F 53%, Sn 42%", "motion": "bends SnF₆ groups"}, {"frequency_cm-1": 475, "symmetry": "Eg", "relative_intensity": null, "raman_active": true, "kinetic_energy": "F 100%", "motion": "stretches Sn–F antisymmetrically"}, {"frequency_cm-1": 546, "symmetry": "T1u", "relative_intensity": 100, "raman_active": false, "kinetic_energy": "F 82%, Sn 18%", "motion": "stretches Sn–F antisymmetrically"}, {"frequency_cm-1": 601, "symmetry": "A1g", "relative_intensity": null, "raman_active": true, "kinetic_energy": "F 100%", "motion": "stretches Sn–F symmetrically"}]}, "ground_state": {"method": "r²SCAN", "program": "dft", "energy_above_hull_meV_per_atom": 60, "magnetic_order": "none"}, "notes_on_the_results": {"notes": ["The Born charges, as means over directions and each element's atoms, are 2.62 for Ba, 3.68 for Sn and −1.05 for F. A line's dipole needn't follow from the mean Born charges, since their principal values run from −1.86 to −0.65 for F. A flat surface's strongest phonon polariton, at which the permittivity is −1, lies at 585 cm⁻¹.", "The lowest vibration at Γ, at 8i cm⁻¹, is too near zero to tell whether the crystal would distort.", "The remaining notes are on the crystal's structure and ground state.", "The crystal lies 60 meV per atom above another structure of this formula, one from the Materials Project in space group R-3."]}, "run_times": {"this_property": ["r²SCAN DFPT Γ-point phonons, permittivity and Born charges with their ground state (8 atoms, 4×4×4 k-mesh, further k-points of its own for the field's response): 58 s on 4 vCPUs (Intel Xeon)."]}}